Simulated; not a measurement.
{"formula": "YFe2GeSi", "space_group": "I4mm", "property": "relaxed structure and formation energy", "method": {"name": "r²SCAN", "program": "dft", "known_error": "On magnetic metals in our tests, it missed measured formation enthalpies by 0.08 eV per atom and volumes by 2% on average. Its competing phases and elements may have used any of our builds. Put on one zero, their energies agreed within 0.13 meV per atom in nine of ten, but about one magnetic run in fifty ended in another state."}, "notes": ["A learned potential took the relaxation's first steps, and DFT finished it. No distortion of lower symmetry was looked for, except any that an order of spins or orbitals brings, so the crystal may be unstable against one.", "The hull is built from a list of measured and predicted phases of these elements, in the same method. Most of those were relaxed by a learned potential and then loosely by DFT, which in a few left the potential's cell as it was.", "In our tests the cohesive energies of 22 transition metals missed by 0.4 eV per atom on average, and a compound carries its elements' errors in proportion.", "The states at the Fermi level are averaged over about 0.1 eV.", "Our list of phases has no other structure of this formula, so none was compared.", "r²SCAN puts the magnetic metals Cr, Fe and Co too low in energy beside many of their compounds, so one that has been made can seem unstable, most of all where that element is among its competing phases. In our tests, the formation energies of CoSb, Co₂P, Zr₂Co, HfCo₂, FeGe, FeSi and Cr₃Si lay about 0.1 to 0.2 eV per atom above measured ones, but those of Pt's alloys with Cr or Fe (CrPt₃, FePt, FePt₃ and Fe₃Pt) lay about as far below.", "r²SCAN can give a metal moments that are too large, or that the real one lacks, and can choose the wrong order."], "values": {"formation_energy_eV_per_atom": -0.528, "energy_above_hull_meV_per_atom": 8, "cohesive_energy_eV_per_atom": 4.93, "band_gap_eV": 0.0, "states_at_fermi_level_per_eV_per_atom": 0.27, "unenhanced_sommerfeld_coefficient_mJ_per_K2_per_mol_of_atoms": 0.64, "density_g_per_cm3": 6.2, "volume_Å3_per_atom": 16.15, "magnetic_order": "ferromagnetic", "kind_of_order_is_decided_in_this_method": true, "net_moment_μB_per_formula_unit": 5.13, "dimensions_of_bonding": 3, "is_polar": true, "nearest_neighbours_Å": {"Fe–Si": 2.39, "Ge–Si": 2.44, "Y–Si": 3.0}, "neighbours": {"Y": "4 Si at 3.00 Å, 4 Ge at 3.01 Å and 8 Fe (4 at 3.24 and 4 at 3.36 Å)", "Fe": "2 Si at 2.39 Å, 2 Ge at 2.46 Å, 4 Fe at 2.75 Å and 4 Y (2 at 3.24 and 2 at 3.36 Å)", "Ge": "1 Si at 2.44 Å, 4 Fe at 2.46 Å and 4 Y at 3.01 Å", "Si": "4 Fe at 2.39 Å, 1 Ge at 2.44 Å and 4 Y at 3.00 Å"}, "shortest_distances_of_other_pairs_Å": {"Y–Y": 3.89, "Ge–Ge": 3.89, "Si–Si": 3.89}, "lowest_mixture_of_other_formulas": [{"formula": "Fe3Si", "space_group": "Pm-3n", "share_of_atoms": 0.4, "formation_energy_eV_per_atom": -0.217, "structure_is_from": "our own calculations"}, {"formula": "Y2Ge3", "space_group": "Fmmm", "share_of_atoms": 0.25, "formation_energy_eV_per_atom": -0.826, "structure_is_from": "our own calculations"}, {"formula": "YFe2Si2", "space_group": "I4/mmm", "share_of_atoms": 0.25, "formation_energy_eV_per_atom": -0.578, "structure_is_from": "the Materials Project"}, {"formula": "YGe", "space_group": "Cmcm", "share_of_atoms": 0.1, "formation_energy_eV_per_atom": -0.977, "structure_is_from": "the Materials Project"}], "energy_above_that_mixture_meV_per_atom": 8}, "structure": {"cell": {"a": 3.891, "c": 10.663}, "sites": [["Y", "2a", 0, 0, 0], ["Fe", "4b", 0, 0.5, 0.2426], ["Ge", "2a", 0, 0, 0.3844], ["Si", "2a", 0, 0, 0.6129]], "relaxed_in": "r²SCAN", "before_relaxation": {"source": "a calculated one from the Open Quantum Materials Database", "space_group": "I4mm", "cell": {"a": 3.986, "c": 9.721}, "sites": [["Y", "2a", 0, 0, 0], ["Fe", "4b", 0, 0.5, 0.2446], ["Ge", "2a", 0, 0, 0.3708], ["Si", "2a", 0, 0, 0.6362]]}}, "notes_on_the_results": {"notes": ["The formation energy is relative to hcp Y (ferromagnetic in r²SCAN, unlike the real metal; the moments lower that metal by about 40 meV per Y atom), ferromagnetic bcc Fe, diamond Ge and diamond Si.", "The Fe₃Si in the mixture lies 15 meV per atom below a measured form, which is in space group Fm-3m (COD 9015475)."]}, "run_times": {"relaxation_and_ground_state": ["The learned potential PET-OMat, first guess at the structure, which DFT may not use (5 atoms): 12 s on 4 vCPUs (AMD EPYC).", "r²SCAN single point, 13 runs: from 5 s (5 atoms, 576 k-points, light settings) to 27 s (10 atoms, 288 k-points, spin-polarised, light settings) on 4 vCPUs (AMD EPYC), summing to 3.5 min.", "r²SCAN single point, 5 runs (spin-polarised): from 12 s (10 atoms, 588 k-points) to 32 s (20 atoms, 324 k-points) on 16 vCPUs (AMD EPYC), summing to 1.9 min.", "r²SCAN relaxation, 4 runs (5 atoms, 512 k-points): from 10 s (2 steps) to 20 s (spin-polarised, 7 steps) on 4 vCPUs (AMD EPYC), summing to 58 s.", "r²SCAN relaxation, 4 runs (spin-polarised): from 12 s (10 atoms, 256 k-points, 5 steps) to 28 s (10 atoms, 256 k-points, 7 steps) on 16 vCPUs (AMD EPYC), summing to 87 s.", "r²SCAN single point (10 atoms, 288 k-points, spin-polarised, light settings): 64 s on 4 vCPUs (AMD EPYC).", "r²SCAN single point with band energies (5 atoms, 1,125 k-points, bands at 284 k-points, spin-polarised): 14 s on 16 vCPUs (AMD EPYC).", "Together these used 81 vCPU-minutes."]}}